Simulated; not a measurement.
{"formula": "ZrOTe", "space_group": "P4/nmm", "property": "point defect", "of": {"defect": "Nb on Zr's site"}, "method": {"name": "HSE06 supercell at one k-point, with the atoms held where r²SCAN+rVV10 left them after a search in PBEsol, and corrected for its size", "program": "VASP 6.6.1, with our DFT code for the band gap and the permittivities, and pydefect 0.10.1 for the correction"}, "notes": ["Charges from +1 to −1 were calculated, in a supercell of 48 atoms whose images lie 10.3 Å apart. There, at one mean-value k-point, away from Γ, VASP relaxed eight defect structures with PBEsol, and then, with r²SCAN+rVV10, the best at each charge that the defect held. A relaxation stops, often at its first step in the second functional, once it is predicted to gain under 4 meV more in the first or 8 meV in the second, and that gain is counted. One that runs out of steps may have up to 50 meV left. The size correction (after Kumagai and Oba) uses a static permittivity of 11 to 24 by axis.", "Where Nb has a partly filled d or f shell, its levels are less sure, since its structures and spins come from semilocal functionals, and a hybrid too can misplace such a shell.", "Only the nearest neighbours are listed, so longer bonds may be left out.", "The remaining notes are on the crystal's structure and ground state.", "With spin–orbit coupling a gap in r²SCAN+rVV10 is usually too narrow, so it needn't be nearer the real one than the gap without."], "caution": "Some of these results are doubtful; see the notes after them.", "values": {"host_band_gap_eV": 1.29, "stable_charges": [1, 0], "transition_levels": [{"charges": "+1/0", "above_valence_band_eV": 0.06, "below_conduction_band_eV": 1.23}]}, "structure": {"origin_choice": 2, "cell": {"a": 3.646, "c": 8.987}, "sites": [["Zr", "2c", 0.25, 0.25, 0.1334], ["O", "2a", 0.75, 0.25, 0], ["Te", "2c", 0.25, 0.25, 0.6818]], "relaxed_in": "r²SCAN+rVV10", "starting_structure": "a calculated one from the Alexandria database"}, "ground_state": {"method": "r²SCAN+rVV10", "program": "our DFT code", "energy_above_hull_meV_per_atom": 21, "magnetic_order": "none"}, "notes_on_the_results": {"notes": ["VASP then ran HSE06 on three of the defect's structures and on the perfect cell, with the atoms held. Those are the states that were stable in r²SCAN or might become so, with any other spin that lay lowest in PBEsol but that neither of the two could hold, and the hybrid hasn't tested any other charge. The valence-band top is the perfect cell's highest level, moved by r²SCAN's step from its k-point to the true top, and the gap of 1.3 eV is HSE06's by our DFT code. These values leave out spin–orbit coupling, which narrows the ground state's gap by 0.23 eV.", "As the Fermi level rises through the gap, the defect's charge goes from +1 to 0. (+1/0) lies 0.06 eV above the valence-band top and 1.23 eV below the conduction-band bottom. No negative state was found to be stable in the gap (though the crossing (0/−1) lies only 0.28 eV inside the conduction band).", "Counting from the valence-band top, the study from r²SCAN+rVV10's energies, in the same gap, has (+1/0) at 0.17 eV.", "At a charge of +1, it has 4 O at 2.18 Å and 4 Te at 2.94 Å, where Zr had 4 O at 2.18 Å and 4 Te at 3.07 Å. At a charge of 0, with one unpaired electron and 86% of the atoms' spin on one Nb, it has 4 O at 2.21 Å and 4 Te at 2.98 Å, where Zr had 4 O at 2.18 Å and 4 Te at 3.07 Å.", "The level (+1/0) lies so near the valence-band top that the charge +1 may not be stable.", "The remaining notes are on the crystal's structure and ground state.", "At its size, the gap in r²SCAN+rVV10 is typically 20 to 40% too narrow, by our tests, and can be under half the real one."], "on_the_method": {"known_error": "Twenty donors' levels were 0.13 eV from measured ones on average, but the eight deeper than 0.1 eV were 0.3 off and the worst 1.2."}}, "run_times": {"this_property": ["Our DFT code, r²SCAN single point, 2 runs (6 atoms): 6 s (100 k-points) and 6 s (294 k-points) on 4 vCPUs (AMD EPYC).", "Our DFT code, r²SCAN single point with band energies, 2 runs (6 atoms, 196 k-points): 7 s (bands at 17 k-points) and 11 s (bands at 123 k-points) on 4 vCPUs (AMD EPYC).", "Our DFT code, HSE06 single point with band energies (6 atoms, 128 k-points, bands at 2 k-points): 37 s on 16 vCPUs (Intel Xeon).", "Our DFT code, r²SCAN single point with band energies (6 atoms, 144 k-points, bands at 4 k-points): 7 s on 4 vCPUs (Intel Xeon).", "Our DFT code, r²SCAN DFPT Γ-point phonons, permittivity and Born charges with their ground state (6 atoms, 196 k-points, 1,176-point k-mesh for the density and further k-points of its own for the field's response): 56 s on 16 vCPUs (Intel Xeon).", "pydefect, finite-size charge corrections, 10 runs: 2 s each on 4 vCPUs, summing to 20 s.", "Its runs, timed or not, include those on the perfect crystal, and the semilocal search for the defect's structures."]}}